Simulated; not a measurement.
{"formula": "Ti3Co2Ag", "space_group": "P4/mmm", "property": "plasma frequency and Fermi velocity", "method": {"name": "r²SCAN", "program": "The DFT code and BoltzTraP2 26.3.1", "known_error": "In our tests on 28 metals, its plasma frequencies missed the measured ones by 13% in the median and were mostly too high, most of all in the magnets Fe and FeSn, at 1.7 and 2.6 times the measured."}, "notes": ["BoltzTraP2 interpolated the bands from 1360 irreducible k-points. The sums over the Fermi surface are at 300 K, without spin–orbit coupling. The plasma frequency is Drude's, unscreened. All electrons are taken to have one mean free path λ, which isn't calculated. Correlations that make electrons heavier are left out.", "These are the figures of the magnetic order that is given, and can change much with that order.", "The remaining notes are on the crystal's structure and ground state.", "r²SCAN puts the magnetic metals Cr, Fe and Co too low in energy beside many of their compounds, so one that has been made can seem unstable, most of all where that element is among its competing phases.", "r²SCAN can give a metal moments that are too large, or that the real one lacks, and can choose the wrong order."], "values": {"plasma_frequency_eV": 3.73, "rms_fermi_velocity_1e5_m_per_s": 3.55, "resistivity_times_mean_free_path_1e-16_ohm_m2": 13.4, "lowest_plasma_frequency_eV": 2.9, "highest_plasma_frequency_eV": 4.08, "resistivity_times_mean_free_path_along_best_axis_1e-16_ohm_m2": 11.1, "resistivity_times_mean_free_path_along_worst_axis_1e-16_ohm_m2": 22.7, "spin_polarisation_of_current_percent": 42}, "structure": {"cell": {"a": 2.93, "c": 10.211}, "sites": [["Ti", "1a", 0, 0, 0], ["Ti", "2g", 0, 0, 0.2988], ["Co", "2h", 0.5, 0.5, 0.1455], ["Ag", "1d", 0.5, 0.5, 0.5]], "relaxed_in": "r²SCAN", "starting_structure": "a guess, made by putting other elements into a known structure and scaling its cell"}, "ground_state": {"method": "r²SCAN", "program": "dft", "energy_above_hull_meV_per_atom": 72, "magnetic_order": "ferromagnetic"}, "notes_on_the_results": {"notes": ["The plasma frequency is 4.08 eV in the ab plane and 2.90 along c, with a root mean square of 3.73.", "The resistivity times λ is 11.1 × 10⁻¹⁶ Ω m² in the ab plane and 22.7 along c, with a harmonic mean of 13.4.", "The mean plasma frequency is 3.14 eV for the majority spin and 2.01 eV for the minority spin, which add in squares. In these sums the two spins have 0.47 and 0.15 states per eV and atom, with root-mean-square velocities of 3.43 and 3.91 × 10⁵ m/s. With one relaxation time, the current's spin polarisation is 42%, in favour of the majority spin."]}, "run_times": {"this_property": ["r²SCAN single point with band energies, 8 runs (6 atoms, 1,152 k-points, spin-polarised): from 11 s (bands at 90 k-points) to 22 s (bands at 680 k-points) on 16 vCPUs (AMD EPYC), summing to 2.4 min.", "BoltzTraP2, band interpolation and Boltzmann transport, 4 runs (6 atoms): from 6 s (11 bands, 225 irreducible k-points) to 23 s (12 bands, 1,360 irreducible k-points) on 4 vCPUs, summing to 47 s.", "Together these used 41 vCPU-minutes."]}}